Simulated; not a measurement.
{"formula": "La3Te4", "space_group": "I-43d", "property": "sound speeds, the Debye temperature, and rough estimates of the thermal conductivity", "method": {"name": "Christoffel's equation for sound, starting from the crystal as relaxed in vdW-DF2", "program": "VASP 6.6.1", "run_in": "vdW-DF2", "by_quantity": ["Debye temperature, longitudinal speed of sound, transverse speed of sound: vdW-DF2, from the elastic constants"], "in_general": "The elastic constants, from strained cells in the ground state's own method, give the speeds and the Debye temperature. Cahill's model gives the conductivity of a glass, and Slack's formula a rough one for the crystal, with no scattering calculated and the anharmonicity guessed from Poisson's ratio. In our test on 51 measured crystals, with r²SCAN's elastic constants, Slack's was typically off by a factor of 2.6, either way. The ground state's own program gives the stresses. Our own scripts fit the elastic constants to them, and apply the published formulas."}, "caution": "Some of these results are doubtful; see the notes after them.", "values": {"longitudinal_sound_speed_of_a_polycrystal_in_km/s": 3.04, "shear_sound_speed_of_a_polycrystal_in_km/s": 1.32, "Debye_mean_of_the_sound_speeds_in_km/s": 1.49, "highest_sound_speed_in_any_direction_in_km/s": 3.07, "lowest_sound_speed_in_any_direction_in_km/s": 1.29, "acoustic_impedance_of_a_polycrystal_in_MRayl": 18.5, "Debye_temperature_from_the_elastic_constants_in_K": 135, "least_lattice_thermal_conductivity_at_300_K_by_Cahill's_model_in_W/(m_K)": 0.28, "lattice_thermal_conductivity_at_300_K_by_Slack's_formula_in_W/(m_K)": null}, "structure": {"cell": {"a": 10.042}, "sites": [["La", "12a", 0.375, 0, 0.25], ["Te", "16c", 0.0723, 0.0723, 0.0723]], "relaxed_in": "vdW-DF2", "starting_structure": "a measured one from the Crystallography Open Database"}, "notes_on_the_results": {"notes": ["Sound, from the elastic constants by VASP's vdW-DF2: in a polycrystal 3.04 km/s lengthwise and 1.32 in shear, from a bulk modulus of 41.9 GPa, a shear modulus of 10.7 GPa and a density of 6.08 g/cm³. Its acoustic impedance is 18.5 MRayl.", "The three waves' speeds in km/s are 3.07, 1.29 and 1.29 along a. Over all directions they range from 1.29 to 3.07.", "Debye temperature: 135 K, from a mean speed of 1.49 km/s, which is over the single crystal's directions and weights the slowest waves most.", "Cahill's model gives 0.28 W/(m K) at 300 K for the conductivity that its lattice would have as a glass, which is roughly the least that it could have.", "In vdW-DF2 it is a metal, whose electrons carry and scatter heat, so Slack's estimate is left out.", "A strain moves atoms by up to 0.14 Å, so a constant may depend on the strain's size."]}, "run_times": {"this_calculation": ["The learned potential PET-OMat, finite-difference Hessian to precondition DFT's relaxation, 3 runs (14 atoms): 8 to 9 s each on 4 vCPUs (Intel Xeon), summing to 26 s.", "VASP, vdW-DF2 relaxation in a fixed cell for the elastic constants, 3 runs (14 atoms, 7×7×7 k-mesh): from 7.9 min (3 steps) to 60 min (8 steps) on 16 vCPUs, summing to 2.0 h.", "VASP, vdW-DF2 single point for the elastic constants (14 atoms, 7×7×7 k-mesh): 6.6 min on 16 vCPUs (Intel Xeon).", "Together these used 34 vCPU-hours."]}}